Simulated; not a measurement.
{"formula": "MnFeGe", "space_group": "P-3m1", "property": "lattice thermal conductivity", "of": {"temperature_K": 300}, "method": {"name": "the phonons' Boltzmann equation with three-phonon, four-phonon and isotope scattering but none by electrons or spins, and wave-like tunnelling between branches, on forces from r²SCAN", "program": "The DFT code, phono3py 4.13 and FourPhonon 1.3, with our own scripts for the force constants", "known_error": "In our test on six metals, against the lattice's part in published calculations that have the electrons' scattering, three came within 15% and three were about 2 to 4 times too high, and four carbides and nitrides that we checked for their high values were 4 to 9 times too high."}, "notes": ["Those differ slightly, which adds to the error of any difference between the runs, and can by itself fail a check.", "The crystal is taken as perfectly ordered, and any mixing of its elements on one kind of site, as in a solid solution, would usually lower the conductivity, and greatly if their masses differ widely.", "The conductivity is a mean over directions, for the perfect lattice as it is at 0 K, whether or not that survives to this temperature.", "The force constants were fitted to the forces in 124 randomly displaced supercells, without the long-range forces of Born charges, which need a gap.", "The forces are those of the ferrimagnetic state that was calculated, at 0 K. Heat that the spins carry is left out, and so is their scattering of phonons. That scattering would lower the lattice's part, above all where the spins are disordered.", "In r²SCAN the crystal has no gap, or one of under 0.1 eV. Heat that electrons carry, which is most of a good metal's, is left out, and so is their scattering of phonons. In our test, InAs, InSb and black phosphorus, whose calculated gaps are under 0.1 eV, came within 13% of their measured conductivities. Cu, TiC and θ-TaN came within 15% of the lattice's part in published calculations that have that scattering, but W was 4 times as high. Al was about 2 to 3.5 times as high as published even without it. TiN, HfN, TaC and NbC, which were checked for their high values, were 4 to 9 times as high as published lattice parts.", "The strongest bonds set the cubic forces' share, which says little of a loosely held atom.", "The carriers' medians are weighted by the heat that each mode carries, and that of the free path needn't be the product of the other two. These medians follow whichever modes still carry the heat, so more scattering can raise them.", "Branches are counted from the lowest at each wavevector.", "The phonons' mesh has 1,859 wavevectors, and a listed mode's share of the heat is that of all its equivalent wavevectors together. The modes nearest Γ also stand for the longer waves that the mesh misses, so their shares, and those of the lowest frequencies, depend on the mesh.", "Tunnelling between branches is in the conductivity, and is left out of the shares of the heat and of the medians. Tunnelling isn't calculated again for any figure in grains, with one isotope or without four-phonon scattering.", "The grains' walls are taken to scatter every phonon.", "The heat capacity and the diffusivity too are the vibrations' alone.", "The supercells' electrons are smeared by 0.2 eV, which weakens any anomaly that comes from the Fermi surface.", "Wavevectors q are in the reciprocal axes of the conventional cell.", "The remaining notes are on the crystal's structure and ground state.", "r²SCAN puts the magnetic metals Cr, Fe and Co too low in energy beside many of their compounds, so one that has been made can seem unstable, most of all where that element is among its competing phases.", "r²SCAN can give a metal moments that are too large, or that the real one lacks, and can choose the wrong order.", "r²SCAN's large moments on Mn made several metals' volumes over 5% too large in our tests."], "caution": "Some of these results are doubtful; see the notes after them.", "values": {"conductivity_W_per_m_K": 3.7, "conductivity_by_axis_W_per_m_K": {"a": 4.2, "b": 4.2, "c": 2.7}, "isotopically_pure_conductivity_W_per_m_K": 3.7, "conductivity_in_100_nm_grains_W_per_m_K": 3.1, "lattice_thermal_diffusivity_mm2_per_s": 1.3, "isochoric_heat_capacity_MJ_per_m3_K": 2.94, "heat_carriers": {"median_free_path_nm": 7.6, "median_speed_km_per_s": 2.6, "median_lifetime_ps": 2.8, "percent_of_heat_capacity_that_carries_half_the_heat": 1.9}, "frequency_below_which_heat_is_carried_cm-1": {"50%": 76, "90%": 196}, "percent_of_heat_by_frequency_cm-1": {"0 to 25": 12, "25 to 50": 21, "50 to 75": 15, "75 to 100": 15, "100 to 125": 10, "125 to 150": 6, "150 to 175": 6, "175 to 200": 5, "200 to 225": 4, "over 225": 4}, "percent_of_heat_by_branch": {"1": 16, "2": 26, "3": 27, "4": 3, "5": 5, "6": 3, "7 to 18": 20}, "modes_that_carry_the_most_heat": [{"branch": 3, "at": "q = (1/13, 0, 0)", "equivalent_wavevectors": 6, "frequency_cm-1": 39, "speed_km_per_s": 5.4, "lifetime_ps": 19, "percent_of_heat": 5.4}, {"branch": 1, "at": "q = (1/13, 0, 0)", "equivalent_wavevectors": 6, "frequency_cm-1": 18, "speed_km_per_s": 2.6, "lifetime_ps": 47, "percent_of_heat": 3.1}, {"branch": 3, "at": "q = (1/13, 0, 1/11)", "equivalent_wavevectors": 6, "frequency_cm-1": 42, "speed_km_per_s": 4.8, "lifetime_ps": 16, "percent_of_heat": 3.0}, {"branch": 2, "at": "q = (1/13, 0, 0)", "equivalent_wavevectors": 6, "frequency_cm-1": 20, "speed_km_per_s": 2.9, "lifetime_ps": 34, "percent_of_heat": 2.7}, {"branch": 2, "at": "q = (0, 1/13, 1/11)", "equivalent_wavevectors": 6, "frequency_cm-1": 23, "speed_km_per_s": 2.5, "lifetime_ps": 39, "percent_of_heat": 1.9}, {"branch": 3, "at": "q = (0, 1/13, 1/11)", "equivalent_wavevectors": 6, "frequency_cm-1": 47, "speed_km_per_s": 5.2, "lifetime_ps": 8.3, "percent_of_heat": 1.8}, {"branch": 3, "at": "q = (1/13, 1/13, 1/11)", "equivalent_wavevectors": 12, "frequency_cm-1": 70, "speed_km_per_s": 5.0, "lifetime_ps": 5.3, "percent_of_heat": 1.7}, {"branch": 3, "at": "q = (0, 0, 1/11)", "equivalent_wavevectors": 2, "frequency_cm-1": 22, "speed_km_per_s": 3.8, "lifetime_ps": 37, "percent_of_heat": 1.4}], "heat_capacity_weighted_anharmonic_linewidth_percent_of_frequency": 3.6, "cubic_forces_at_classical_thermal_displacements_percent_of_harmonic": 18, "four_phonon_percent_of_heat_carrying_phonons_scattering": 12, "tunnelling_percent_of_conductivity": 9}, "structure": {"cell": {"a": 4.132, "c": 5.325}, "sites": [["Mn", "1a", 0, 0, 0], ["Mn", "1b", 0, 0, 0.5], ["Fe", "2d", "1/3", "2/3", 0.2014], ["Ge", "2d", "1/3", "2/3", 0.7387]], "relaxed_in": "r²SCAN", "starting_structure": "a calculated one from the Open Quantum Materials Database"}, "ground_state": {"method": "r²SCAN", "program": "dft", "energy_above_hull_meV_per_atom": 97, "magnetic_order": "ferrimagnetic"}, "notes_on_the_results": {"notes": ["The conductivity would be 16% higher without four-phonon scattering, and unchanged in the relaxation-time approximation.", "Our own correction for the longest sound waves, which phono3py's mesh samples poorly, gives 9% of the conductivity.", "The fitted force constants give no imaginary phonon.", "Its harmonic spectrum, by frozen waves, leaves it unsettled whether any mode is imaginary. The lowest came out at 5i cm⁻¹ at L.", "The remaining notes are on the crystal's structure and ground state.", "The crystal's relaxation began in space group P6_3/mmc with 6 atoms in the primitive cell, and didn't keep that symmetry.", "The crystal lies 97 meV per atom above another structure of this formula, one built by analogy with a form of MnNiGe, in space group Pnma.", "Against the structure on which the magnetic orders were first compared, the lowest one's relaxation strains the crystal by up to 1.3% and shifts atoms by up to 0.26 Å."]}, "run_times": {"this_property": ["Drawing of randomly displaced supercells: 1 s on 4 vCPUs (AMD EPYC).", "r²SCAN single point, 127 runs (spin-polarised): from 20 s (18 atoms, 72 k-points) to 1.7 min (30 atoms, 100 k-points) on 16 vCPUs (AMD EPYC), summing to 88 min.", "r²SCAN single point (30 atoms, 48 k-points, spin-polarised): 2.2 min on 16 vCPUs (AMD EPYC).", "phono3py and FourPhonon, phonon Boltzmann transport with three-phonon scattering and randomly sampled four-phonon processes, after a fit of force constants to given forces (6 atoms, 1,859 three-phonon q-points): 5.8 min on 16 vCPUs (AMD EPYC).", "Together these used 26 vCPU-hours."]}}